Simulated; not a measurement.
{"formula": "TiVSi", "space_group": "I4/mmm", "property": "relaxed structure and formation energy", "method": {"name": "r²SCAN", "program": "dft", "known_error": "On alloys and other crystals with few anions or none in our tests, it missed measured formation enthalpies by 0.05 eV per atom and volumes by 1.5% on average. Its competing phases and elements may have used any of our builds. Put on one zero, their energies agreed within 0.13 meV per atom in nine of ten, but about one magnetic run in fifty ended in another state."}, "notes": ["A learned potential took the relaxation's first steps, and DFT finished it. No distortion of lower symmetry was looked for, except any that an order of spins or orbitals brings, so the crystal may be unstable against one.", "The hull is built from a list of measured and predicted phases of these elements, in the same method. Most of those were relaxed by a learned potential and then loosely by DFT, which in a few left the potential's cell as it was.", "In our tests the cohesive energies of 22 transition metals missed by 0.4 eV per atom on average, and a compound carries its elements' errors in proportion.", "The states at the Fermi level are averaged over about 0.1 eV.", "The formation energy is relative to ω-Ti (lower in r²SCAN than its usual form), bcc V and diamond Si.", "This is the lowest state found from nine collinear starts."], "structure": {"cell": {"a": 3.541, "c": 13.767}, "sites": [["Ti", "4e", 0, 0, 0.1772], ["V", "4c", 0, 0.5, 0], ["Si", "4e", 0, 0, 0.3663]], "relaxed_in": "r²SCAN", "before_relaxation": {"source": "a calculated one from the Alexandria database", "space_group": "I4/mmm", "cell": {"a": 3.548, "c": 13.834}, "sites": [["Ti", "4e", 0, 0, 0.1777], ["V", "4c", 0, 0.5, 0], ["Si", "4e", 0, 0, 0.366]]}}, "values": {"formation_energy_eV_per_atom": -0.706, "energy_above_hull_meV_per_atom": 9, "cohesive_energy_eV_per_atom": 5.38, "band_gap_eV": 0.0, "states_at_fermi_level_per_eV_per_atom": 0.5, "unenhanced_sommerfeld_coefficient_mJ_per_K2_per_mol_of_atoms": 1.17, "density_g_per_cm3": 4.88, "volume_Å3_per_atom": 14.39, "magnetic_order": "none", "dimensions_of_bonding": 3, "is_polar": false, "nearest_neighbours_Å": {"V–V": 2.5, "V–Si": 2.55, "Ti–Si": 2.57}, "neighbours": {"Ti": "5 Si (4 at 2.57 and 1 at 2.60 Å), 4 V at 3.01 Å and 4 Ti at 3.21 Å", "V": "4 V at 2.50 Å, 4 Si at 2.55 Å and 4 Ti at 3.01 Å [distorted cuboctahedron]", "Si": "4 V at 2.55 Å and 5 Ti (4 at 2.57 and 1 at 2.60 Å)"}, "shortest_distances_of_other_pairs_Å": {"Si–Si": 3.54}, "lowest_mixture_of_other_formulas": [{"formula": "Ti3V2Si3", "space_group": "P6_3/mcm", "share_of_atoms": 0.837, "formation_energy_eV_per_atom": -0.799, "structure_is_from": "the Materials Project"}, {"formula": "V13Si3", "space_group": "Fm-3", "share_of_atoms": 0.105, "formation_energy_eV_per_atom": -0.395, "structure_is_from": "our own calculations"}, {"formula": "TiV2", "space_group": "I4/mmm", "share_of_atoms": 0.059, "formation_energy_eV_per_atom": -0.016, "structure_is_from": "Alexandria"}], "energy_above_that_mixture_meV_per_atom": 5}, "notes_on_the_results": {"notes": ["The crystal lies 9 meV per atom above another structure of this formula, one built by analogy with a form of HfVSi, in space group P4/nmm. That structure has a formation energy of −0.715 eV per atom and 14.4 Å³ per atom, and is listed with 6 atoms in its primitive cell. On its own mesh of k-points, that structure's gap is zero in r²SCAN."]}, "run_times": {"relaxation_and_ground_state": ["The learned potential PET-OMat, first guess at the structure, which DFT may not use (6 atoms): 8 s on 4 vCPUs (AMD EPYC).", "r²SCAN single point, 13 runs: from 5 s (6 atoms, 392 k-points, light settings) to 42 s (12 atoms, 196 k-points, spin-polarised, light settings) on 4 vCPUs (Intel Xeon), summing to 4.2 min.", "r²SCAN single point, 3 runs (spin-polarised): from 17 s (6 atoms, 1,125 k-points) to 29 s (12 atoms, 288 k-points, light settings) on 16 vCPUs (Intel Xeon), summing to 67 s.", "r²SCAN relaxation, 2 runs (6 atoms, 512 k-points, spin-polarised): 11 s (5 steps) and 12 s (6 steps) on 16 vCPUs (Intel Xeon).", "r²SCAN single point with band energies (6 atoms, 512 k-points, bands at 223 k-points): 31 s on 4 vCPUs (Intel Xeon).", "Together these used 43 vCPU-minutes."]}}